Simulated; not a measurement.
{"formula": "Ti3Al", "space_group": "P6_3/mmc", "property": "optical response and colour of a metal", "method": {"name": "r²SCAN", "program": "dft", "known_error": "In our tests on 21 metals, its reflectance near 633 nm missed the measured one by 4 percentage points in the median, but by 19 to 28 in copper, TiN and AuAl₂, and in an earlier test by 38 in VN."}, "notes": ["The spectrum is that of independent particles, without local fields or spin–orbit coupling. The free electrons' damping isn't calculated, but taken as 0.1 eV. The transitions between bands are smeared by 0.1 eV, and their lifetimes, which would smooth peaks and dips, are left out.", "A reflectance is a flat surface's at normal incidence, and the colour is that of its mirror reflection in daylight. They and ε are means over polarisations. The film is free-standing and has that mean ε, and the sunlight is AM1.5G. The sphere is far smaller than the wavelength, and a value for a range is a mean over photon energy. The dip is the lowest clear local minimum from 390 to 750 nm, and its place is only rough.", "The lowest plasmon is taken as the first energy at which ε₁ rises through zero with an ε₂ under 2, or under 5 if that zero is sharp. The strongest peak of energy loss can lie far higher."], "caution": "The crystal's structure or ground state is in some doubt; see the notes after the results.", "values": {"unscreened_plasma_energy_of_free_electrons_eV": 2.23, "least_unscreened_plasma_energy_over_polarisations_eV": 1.65, "polarisation_of_plasmon_and_onset": "along c", "lowest_plasmon_eV": 6.02, "interband_onset_eV": null, "reflectance_percent": {"450 nm": 58, "550 nm": 56, "633 nm": 55, "650 nm": 54}, "permittivity_at_633_nm": {"ε1": 5.1, "ε2": 25}, "dip_in_reflectance": {"wavelength_nm": 670, "reflectance_percent": 53}, "interband_ε2": {"0.5 eV": 80, "0.75 eV": 57, "1 eV": 43, "1.25 eV": 32, "1.5 eV": 24, "2 eV": 26, "3 eV": 16, "5 eV": 6.8}, "colour_CIELAB": {"L*": 79, "a*": 1, "b*": -1, "C*": 2}, "sunlight_absorbed_by_an_opaque_piece_percent": 41, "daylight_through_a_10_nm_film_percent": 19, "width_of_hyperbolic_range_eV": 0.0, "absorption_of_a_small_sphere_in_water_um2_per_um3": {"400 to 700 nm": 13, "700 to 1350 nm": 4.9}, "mean_interband_ε2_from_800_to_2500_nm": 46}, "structure": {"cell": {"a": 5.747, "c": 4.631}, "sites": [["Ti", "6h", 0.8298, 0.6596, 0.25], ["Al", "2c", "1/3", "2/3", 0.25]], "relaxed_in": "r²SCAN", "starting_structure": "a calculated one from the Materials Project"}, "ground_state": {"method": "r²SCAN", "program": "dft", "energy_above_hull_meV_per_atom": 0, "magnetic_order": "none"}, "notes_on_the_results": {"notes": ["The free electrons' plasma energy is 2.23 eV (1.7 across c and 3.1 along c). The plasmon is given for light polarised along c, where the crystal conducts best. That polarisation's ε₁ first rises through zero at 1.59 eV, but with an ε₂ of 20 that is too damped to count as a plasmon. The lowest zero that is sharp, or has little loss, is the plasmon at 6.02 eV. By axis, the lowest plasmons are: none under 8 eV (a zero at 1.27 eV is too damped) across c and 6.02 eV (a zero at 1.59 eV is too damped) along c.", "Up to 8 eV, the mean ε₂ of the transitions between bands has a local peak of 7.3 at 7.0 eV. For light polarised along c, the ε₂ of the transitions between bands is already over 1 at 0.3 eV, the lowest energy that is looked at, so no onset is given. A clear window, in which it stays under 1 just above the plasmon, is looked for only where the plasmon lies under 5 eV.", "The absorption of a small sphere of it in water has no strong, clear peak between 0.5 and 5 eV, but rises to 74 μm² per μm³ by 5 eV. The sphere's plasmon needs ε₁ near −3.5 and a small ε₂.", "From 0.3 eV, the lowest energy that is looked at, to 1.05 eV, ε₁ is negative for one polarisation and positive for another, and that is the widest of several such stretches. But to count as hyperbolic it has to be larger in size than ε₂ in both, and no such range is 0.05 eV wide. Within that stretch it comes nearest at 0.30 eV, where ε is 49 + 81i across c and −32 + 119i along c.", "The remaining notes are on the crystal's structure and ground state.", "Learned potentials relaxed some other structures of this formula and put them higher, and DFT didn't calculate them, so one may still be lower."]}, "run_times": {"this_property": ["r²SCAN single point with independent-particle optics (8 atoms, 640 k-points, 70 empty bands): 13 min on 4 vCPUs (AMD EPYC)."]}}